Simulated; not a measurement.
{"formula": "PtCu2Au", "space_group": "Fm-3m", "property": "Bader charges", "method": {"name": "r²SCAN, with Bader's analysis of the density", "program": "our DFT code", "known_error": "In our tests on over 100 crystals, our DFT code's and VASP's mean charges of an element differed by 0.01 e in the median, and by about 0.3 e at most, in perchlorates, where our DFT code's match a calculation with all the electrons."}, "notes": ["A Bader charge is not an oxidation state: in a salt it's usually smaller, and in an alloy it also counts how the atoms share the space.", "Our own script averages the atoms' charges, and gives any maximum of the density on a bond between two like atoms of a non-metal or metalloid to those atoms.", "Electrons between the atoms, as in an electride, count as an atom's unless the density has a maximum there.", "The values leave out spin–orbit coupling."], "structure": {"cell": {"a": 6.055}, "sites": [["Pt", "4a", 0, 0, 0], ["Cu", "8c", 0.25, 0.25, 0.25], ["Au", "4b", 0.5, 0.5, 0.5]], "relaxed_in": "r²SCAN", "starting_structure": "a calculated one from the Alexandria database"}, "values": {"mean_charges_e": {"Pt": -0.48, "Cu": 0.39, "Au": -0.3}, "mean_basin_volumes_Å3": {"Pt": 17.8, "Cu": 10.2, "Au": 17.2}}, "ground_state": {"method": "r²SCAN", "program": "our DFT code", "energy_above_hull_meV_per_atom": 28, "magnetic_order": "none"}, "notes_on_the_results": {"notes": ["The remaining notes are on the crystal's structure and ground state.", "The crystal lies 28 meV per atom above another structure of this formula, one from Alexandria in space group Cmmm."]}, "run_times": {"this_property": ["Our DFT code, r²SCAN single point with Bader charges (4 atoms, 16×16×16 k-mesh): 12 s on 4 vCPUs (Intel Xeon)."]}}